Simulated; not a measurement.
{"formula": "Pd2MoO6", "space_group": "P4_2/mnm", "property": "effective masses", "method": {"name": "r²SCAN without spin–orbit coupling or phonons, as the bare bands' conductivity masses, averaged over each edge's carriers at 300 K", "program": "The DFT code and BoltzTraP2 26.3.1", "known_error": "We have no test on magnets, whose masses depend strongly on the functional."}, "notes": ["A carrier's mass is the harmonic mean over directions.", "The distance to the next band is the least at one k-point, among the states within 0.1 eV of the edge.", "The moments are held in their order, which a real crystal may have lost at 300 K. Another order, even of nearly the same energy, can halve or double a heavy mass.", "Coordinates of k are in the reciprocal axes of the conventional cell.", "The remaining notes are on the crystal's structure and ground state.", "r²SCAN can choose the wrong magnetic order, or give one to a crystal that really has none."], "caution": "Some of these results are doubtful; see the notes after them.", "values": {"electron_mass_mₑ": 0.63, "electron_masses_by_direction_mₑ": {"in the ab plane": 0.84, "along c": 0.42}, "electron_density_of_states_mass_mₑ": 1.4, "effective_density_of_conduction_states_at_300_K_per_cm3": 4.3e+19, "conduction_bottom_at": "near k = (0.21, 0, 0.5)", "distance_to_the_next_conduction_band_of_its_spin_eV": 0.2, "hole_mass_mₑ": 2.1, "hole_masses_by_direction_mₑ": {"in the ab plane": 1.7, "along c": 4.5}, "hole_density_of_states_mass_mₑ": 7.2, "effective_density_of_valence_states_at_300_K_per_cm3": 4.9e+20, "valence_top_at": "near k = (0.33, 0, 0)", "distance_to_the_next_valence_band_of_its_spin_eV": 0.0}, "structure": {"cell": {"a": 4.663, "c": 9.233}, "sites": [["Pd", "4e", 0, 0, 0.3331], ["Mo", "2a", 0, 0, 0], ["O", "4f", 0.297, 0.297, 0], ["O", "8j", 0.3114, 0.3114, 0.3407]], "relaxed_in": "r²SCAN", "starting_structure": "a calculated one from the Alexandria database"}, "ground_state": {"method": "r²SCAN", "program": "dft", "energy_above_hull_meV_per_atom": 95, "magnetic_order": "antiferromagnetic"}, "notes_on_the_results": {"notes": ["HSE06 puts the conduction bottom at Z, so the electrons' masses may differ from these.", "HSE06 puts the valence top near k = (0.4, 0, 0), so the holes' masses may differ from these.", "The gap of these bands, 0.19 eV, is well under HSE06's, 0.82, but HSE06 can overstate the gaps of such compounds, so either may be the nearer.", "The real crystal may be a metal, without these band edges.", "The remaining notes are on the crystal's structure and ground state.", "Without a U, the gap in r²SCAN of a compound with moments on an open d shell can be several times too narrow."]}, "run_times": {"this_property": ["r²SCAN single point with band energies, 6 runs (18 atoms, 192 k-points, spin-polarised): from 22 s (bands at 40 k-points) to 57 s (bands at 320 k-points) on 16 vCPUs (AMD EPYC), summing to 4.2 min.", "r²SCAN single point with band energies (18 atoms, 192 k-points, bands at 2 k-points, spin-polarised): 37 s on 4 vCPUs (Intel Xeon).", "BoltzTraP2, band interpolation and Boltzmann transport (18 atoms, 10 bands, 691 irreducible k-points): 19 s on 4 vCPUs (Intel Xeon).", "Together these used 71 vCPU-minutes."]}}